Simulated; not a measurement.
{"formula": "K4Re2OCl10", "space_group": "I4/mmm", "property": "a calculation that gave no result", "of": {"calculation": "magnetocrystalline anisotropy", "settings": {"functional": "r2SCAN", "self-consistent": false}}, "method": {"name": "magnetocrystalline anisotropy, for the crystal as relaxed in r²SCAN+rVV10", "program": "dft"}, "notes": ["The remaining notes are on the crystal's structure and ground state.", "Without a U, the gap in r²SCAN+rVV10 of a compound with moments on an open d shell can be several times too narrow.", "With spin–orbit coupling a gap in r²SCAN+rVV10 is usually too narrow, so it needn't be nearer the real one than the gap without.", "The magnetic orders were compared without spin–orbit coupling, which is strong on Re, and can change which is lowest.", "r²SCAN+rVV10 can choose the wrong magnetic order, or give one to a crystal that really has none."], "caution": "The crystal's structure or ground state is in some doubt; see the notes after the results.", "structure": {"cell": {"a": 6.945, "c": 17.648}, "sites": [["K", "4c", 0, 0.5, 0], ["K", "4d", 0, 0.5, 0.25], ["Re", "4e", 0, 0, 0.1063], ["O", "2a", 0, 0, 0], ["Cl", "4e", 0, 0, 0.2422], ["Cl", "16m", 0.2424, 0.2424, 0.112]], "relaxed_in": "r²SCAN+rVV10", "starting_structure": "a calculated one from the Materials Project"}, "ground_state": {"method": "r²SCAN+rVV10", "program": "dft", "energy_above_hull_meV_per_atom": 16, "magnetic_order": "antiferromagnetic"}, "notes_on_the_results": {"notes": ["The anisotropy is not settled, since the spins' response to spin–orbit coupling could not be solved in second variation. Self-consistent runs, which don't need that response, weren't made.", "The remaining notes are on the crystal's structure and ground state.", "The ground state's band edges weren't searched for again with spin–orbit coupling, so its gap with that may be too wide."]}, "run_times": {"this_calculation": ["r²SCAN single point with force-theorem magnetic anisotropy, stopped by an error (34 atoms, 3×3×3 k-mesh, spin-polarised): 95 s on 16 vCPUs (AMD EPYC).", "r²SCAN single point (34 atoms, 3×3×3 k-mesh, spin-polarised): 32 s on 16 vCPUs (AMD EPYC).", "pymatgen, Ewald sums of magnetic dipoles: 1 s on 4 vCPUs (AMD EPYC).", "Together these used 34 vCPU-minutes."]}}